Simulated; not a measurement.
{"material": "GaN with Ca on 16.7% of the cation sites and Nb on 8.33% of the cation sites, stress-free", "series": ["GaN with 8 X on cation sites and 4 Nb on cation sites, in a cell of 48 formula units, stress-free: the element X changes", "GaN with 2n Ca on cation sites and n Nb on cation sites, in a cell of 48 formula units, stress-free: the number n changes", "GaN with 8 Ca on cation sites and 4 X on cation sites, in a cell of 48 formula units, stress-free: the element X changes"], "method": "Plane-wave PAW DFT in our DFT code, with static nuclei, in a neutral periodic cell of 48 formula units, Ga36Ca8Nb4N48. Structures were searched with the learned potential PET-MAD, which also proposed the steps, and relaxed on r²SCAN+rVV10's forces at the k-point (¼, ¼, ¼). Values in r²SCAN, PBEsol and LDA are each relaxed again in that functional, on its own lattice, and HSE06's are single points on the r²SCAN+rVV10 structures. Energies, gaps and charges are taken on four k-points that include Γ, after a search for lower electronic states, which also tries spin in the main method, and in the others if the gap is narrow. A gap is between the last filled and the first empty level there, a defect's included. The smooth cutoff is centred at 570 eV, or 510 eV in HSE06. The cell's size and c/a are free, and it keeps its hexagonal shape. The cations are in one fixed quasi-random arrangement. Coordinations are Hoppe's effective ones, with their weighted bond lengths. The dopants' and vacancies' sites aren't searched again in the reversed state, so it can differ in energy. Uniform reversal is a climbing elastic band on which the columns of atoms along c are held in step. The atoms are otherwise free. A barrier is its top over the starting state. That top wasn't tested for a second unstable direction, so a lower way may lie beside it. The polarisation is half the charge that a reversal moves along c, by Berry phases. Those phases, and the images' and the reversed state's energies, are at (¼, ¼, ¼). The steepest slope is the field along c at which the band's own path would run downhill throughout. Nothing is relaxed in a field, so it only estimates the intrinsic coercive field. Real films switch by nuclei and moving walls, at lower fields. The free path holds no atoms, and its barrier depends on the cell's size. It was searched with PET-MAD, on which its way between the saddles rests. The other methods have only the saddle that is highest in the main one.", "known_errors": ["The checks against measurements give mean differences, for r²SCAN+rVV10 unless another method is named. Our marks were set beforehand. A value's is in brackets, and changes between compositions or stresses have to be within 50% of their size, with 80% going the right way.", "The polarisation, against the remanent one of AlScN, AlBN, AlYN, AlGdN, GaScN and ZnMgO films: 7% off on 15 values (mark 10%); the changes are 37% off; 6 of 6 go the right way. This met our marks.", "The steepest slope of a uniform reversal's energy against its polarisation, in stress-free cells, against alloy films' coercive fields: 4.0 times as large on 9 values (mark 50%). This missed our marks. In clamped AlScN it's 6 times. Films switch by nuclei and moving walls.", "That slope's relative changes, against those of coercive fields: the changes are 39% off; 12 of 14 go the right way. This met our marks.", "Barriers have no measured values. Other dopants weren't checked, nor the effects of vacancies.", "VASP's r²SCAN+rVV10 differs by 1% on 6 barriers (of 228 meV per formula unit on average).", "In undoped crystals, on 24 barriers (of 409 meV per formula unit on average), the differences from the RPA are 3% for r²SCAN+rVV10, 4% for r²SCAN, 8% for PBEsol, 4% for LDA and 2% for HSE06.", "The free path is searched twice, the second time harder, and the lower sound one is kept. ", "Our DFT code warns that the Berry phases' mesh is coarse, but 2×2×4 k-points changed 7 polarisations by 0.2% at most.", "Another quasi-random arrangement of the dopants changed 12 uniform barriers by 4% on average, and 19 meV per formula unit at most."], "starting_state": {"r²SCAN+rVV10": {"a_A": 3.302, "c_A": 5.275, "c_over_a": 1.598, "mean_u": 0.3815, "least_and_most_buckling_of_a_column_A": [0.26, 0.77], "volume_per_cation_site_A3": 24.91, "by_element": {"Ga": {"coordination": 3.9, "bond_A": 1.956, "bader_charge_e": 1.64}, "Ca": {"coordination": 4.0, "bond_A": 2.264, "bader_charge_e": 1.45}, "Nb": {"coordination": 3.9, "bond_A": 1.951, "bader_charge_e": 2.33}, "N": {"coordination": 3.6, "bond_A": 1.972, "bader_charge_e": -1.66}}}, "gap_eV": {"r²SCAN+rVV10": 1.63, "HSE06": 2.47}}, "uniform_reversal": {"by the layered hexagonal structure": {"motion": "Each buckled layer flattens, and buckles the other way.", "barrier_meV_per_formula_unit": {"r²SCAN+rVV10": 320.8, "r²SCAN": 331.1, "PBEsol": 294.3, "LDA": 297.3, "HSE06": 333.6}, "polarisation_uC_per_cm2": {"r²SCAN+rVV10": 122.9, "r²SCAN": 122.4, "PBEsol": 122.7, "LDA": 124.9}, "steepest_slope_as_a_field_there_and_back_MV_per_cm": {"r²SCAN+rVV10": [32.9, 30.3], "r²SCAN": [34.4, 31.6], "PBEsol": [30.1, 27.6], "LDA": [30.8, 27.7]}, "reversed_state's_energy_meV_per_formula_unit": {"r²SCAN+rVV10": 17.0, "r²SCAN": 16.7, "PBEsol": 15.6, "LDA": 16.3}, "r²SCAN+rVV10": {"anions'_mean_travel_against_the_cations_A": 1.255, "effective_charge_of_an_anion_over_that_travel_e": -3.04, "images": {"charge_switched_uC_per_cm2": [0.0, 4.7, 12.8, 27.0, 51.0, 84.5, 122.9, 162.3, 196.2, 219.5, 232.8, 240.9, 245.7], "energy_meV_per_formula_unit": [0.0, 12.2, 53.9, 120.9, 206.6, 286.7, 319.9, 286.3, 208.0, 126.3, 65.2, 28.7, 17.0], "largest_force_left_eV_per_A": 0.08}}, "top": {"r²SCAN+rVV10": {"a_A": 3.459, "c_A": 4.639, "c_over_a": 1.341, "mean_u": 0.5013, "least_and_most_buckling_of_a_column_A": [-0.03, 0.01], "volume_per_cation_site_A3": 24.04, "by_element": {"Ga": {"coordination": 3.8, "bond_A": 1.982, "bader_charge_e": 1.66}, "Ca": {"coordination": 4.8, "bond_A": 2.278, "bader_charge_e": 1.43}, "Nb": {"coordination": 4.0, "bond_A": 1.997, "bader_charge_e": 2.37}, "N": {"coordination": 3.7, "bond_A": 2.007, "bader_charge_e": -1.68}}}, "gap_eV": {"r²SCAN+rVV10": 1.3, "HSE06": 2.0}}}}, "lowest_free_path_found": {"search": "PET-MAD relaxed 10 paths, towards 1 reversed state. The one that was kept, by its r²SCAN+rVV10 top, began as the route by the layered hexagonal structure, taken by single columns. It has 17 high summits in PET-MAD, of which r²SCAN+rVV10 refined 1.", "barrier_meV_per_formula_unit": {"r²SCAN+rVV10": 85.1, "r²SCAN": 80.7, "PBEsol": 79.2, "LDA": 84.7, "HSE06": 79.5}, "r²SCAN+rVV10": {"barrier_eV_per_cell": 4.08, "barrier_over_the_lowest_uniform_one": 0.27, "columns_at_the_top": {"under a fifth of the way": 12, "on their way": 1, "over four fifths of the way": 11}}, "top": {"r²SCAN+rVV10": {"a_A": 3.306, "c_A": 5.36, "c_over_a": 1.621, "mean_u": 0.4954, "least_and_most_buckling_of_a_column_A": [-0.77, 0.8], "volume_per_cation_site_A3": 25.36, "by_element": {"Ga": {"coordination": 3.8, "bond_A": 1.954, "bader_charge_e": 1.64}, "Ca": {"coordination": 4.0, "bond_A": 2.277, "bader_charge_e": 1.45}, "Nb": {"coordination": 3.9, "bond_A": 1.95, "bader_charge_e": 2.35}, "N": {"coordination": 3.5, "bond_A": 1.969, "bader_charge_e": -1.67}}}, "gap_eV": {"r²SCAN+rVV10": 1.62, "HSE06": 2.46}}}, "changes": {"from": "GaN, stress-free", "the barrier to uniform reversal by the layered hexagonal structure, in meV per formula unit": {"r²SCAN+rVV10": -169.4, "r²SCAN": -164.3, "PBEsol": -173.8, "LDA": -189.7, "HSE06": -156.1, "methods_agree_on_the_sign": "yes"}, "the barrier on the lowest free path found, in meV per formula unit": {"r²SCAN+rVV10": -41.1, "r²SCAN": -39.3, "PBEsol": -39.3, "LDA": -41.9, "HSE06": -36.9, "methods_agree_on_the_sign": "yes"}, "the polarisation that reverses by the layered hexagonal structure, in μC/cm²": {"r²SCAN+rVV10": -11.3, "r²SCAN": -11.1, "PBEsol": -11.0, "LDA": -11.7, "methods_agree_on_the_sign": "yes"}}, "r²SCAN+rVV10_structure_at_the_top_by_the_layered_hexagonal_structure": {"cell_A": [[10.378, 0.0, 0.0], [0.0, 11.984, 0.0], [0.0, 0.0, 9.278]], "fractional_positions": {"Ga": "0.9940 0.0103 0.9741; 0.1540 0.2584 0.9722; 0.0008 0.1611 0.2279; 0.1594 0.4152 0.2300; 0.9963 0.9962 0.4674; 0.1550 0.2490 0.4645; 0.9933 0.1681 0.7126; 0.1455 0.4158 0.7078; 0.9948 0.4962 0.9798; 0.0021 0.6650 0.2104; 0.1658 0.9263 0.2044; 0.9902 0.5013 0.4589; 0.1540 0.7549 0.4734; 0.9959 0.6613 0.7282; 0.1588 0.9266 0.7349; 0.3312 0.1745 0.2122; 0.5008 0.4178 0.2230; 0.5106 0.2466 0.4637; 0.3296 0.4974 0.9723; 0.5063 0.7336 0.9391; 0.4983 0.9212 0.2139; 0.5083 0.7484 0.4967; 0.5092 0.9299 0.7206; 0.8406 0.2536 0.9791; 0.6731 0.1557 0.2112; 0.6735 0.9957 0.4743; 0.8300 0.2431 0.4642; 0.6795 0.1638 0.7325; 0.8428 0.4130 0.7167; 0.6731 0.5058 0.9514; 0.8358 0.7487 0.9624; 0.8390 0.9145 0.2182; 0.6764 0.4982 0.4904; 0.8415 0.7537 0.4764; 0.6870 0.6646 0.7150; 0.8396 0.9199 0.7240", "Ca": "0.1557 0.7551 0.9676; 0.3387 0.0057 0.9686; 0.5093 0.2569 0.9824; 0.3337 0.0022 0.4686; 0.5044 0.4182 0.7195; 0.3298 0.4832 0.4679; 0.6715 0.9885 0.9695; 0.8251 0.4130 0.2244", "Nb": "0.3295 0.1763 0.7228; 0.3326 0.6697 0.2256; 0.3254 0.6625 0.7152; 0.6668 0.6735 0.2264", "N": "0.0027 0.0008 0.2223; 0.1638 0.2476 0.2210; 0.9995 0.1591 0.4767; 0.1368 0.4070 0.4593; 0.9953 0.0038 0.7200; 0.1529 0.2580 0.7167; 0.9976 0.1735 0.9648; 0.1636 0.4210 0.9793; 0.0117 0.5094 0.2183; 0.1702 0.7509 0.2215; 0.9990 0.6648 0.4751; 0.1476 0.9091 0.4718; 0.9969 0.5018 0.7213; 0.1645 0.7528 0.7184; 0.9785 0.6533 0.9646; 0.1490 0.9351 0.9685; 0.3387 0.0054 0.2198; 0.4987 0.2477 0.2299; 0.3293 0.1977 0.4894; 0.5283 0.4094 0.4558; 0.3264 0.0137 0.7182; 0.5076 0.2265 0.7155; 0.3134 0.1901 0.9469; 0.5029 0.4425 0.9871; 0.3279 0.5064 0.2249; 0.4957 0.7589 0.2247; 0.3313 0.6819 0.4688; 0.5210 0.9031 0.5120; 0.3010 0.5073 0.7219; 0.5075 0.7053 0.7134; 0.3449 0.6585 0.9733; 0.4959 0.8854 0.9248; 0.6614 0.9889 0.2328; 0.8371 0.2282 0.2382; 0.6664 0.1580 0.4642; 0.8335 0.4167 0.4793; 0.6828 0.0032 0.7124; 0.8334 0.2511 0.7049; 0.6935 0.1695 0.9813; 0.8323 0.4148 0.9634; 0.6463 0.5226 0.2192; 0.8400 0.7434 0.2269; 0.6725 0.6669 0.4637; 0.8357 0.9134 0.4542; 0.6939 0.5089 0.7237; 0.8380 0.7562 0.7143; 0.6728 0.6696 0.9788; 0.8564 0.9024 0.9893"}}, "run_times": ["one route's r²SCAN+rVV10 relaxations and elastic bands in our DFT code, with starts and steps from PET-MAD (96 atoms): 1,240 s on 8 vCPUs (AMD EPYC 9755).", "a search for paths with PET-MAD, and its r²SCAN+rVV10 saddles in our DFT code, 2 runs (96 atoms): 2,714 to 6,117 s each on 16 vCPUs (AMD EPYC 9755, Intel Xeon Platinum 8488C).", "r²SCAN+rVV10 single points in our DFT code, with a search for lower electronic states and Bader charges (96 atoms): 1,131 s on 8 vCPUs (AMD EPYC 9755).", "the phases, bands and saddle relaxed again in r²SCAN, in our DFT code, with steps from PET-MAD (96 atoms): 685 s on 8 vCPUs (AMD EPYC 9755).", "r²SCAN single points in our DFT code, with a search for lower electronic states (96 atoms): 519 s on 8 vCPUs (AMD EPYC 9755).", "the phases, bands and saddle relaxed again in PBEsol, in our DFT code, with steps from PET-MAD (96 atoms): 783 s on 8 vCPUs (AMD EPYC 9755).", "PBEsol single points in our DFT code, with a search for lower electronic states (96 atoms): 289 s on 8 vCPUs (AMD EPYC 9755).", "the phases, bands and saddle relaxed again in LDA, in our DFT code, with steps from PET-MAD (96 atoms): 636 s on 8 vCPUs (AMD EPYC 9755).", "LDA single points in our DFT code, with a search for lower electronic states (96 atoms): 218 s on 8 vCPUs (AMD EPYC 9755).", "HSE06 single points in our DFT code, with a search for lower electronic states (96 atoms): 111 s on one H100.", "r²SCAN+rVV10 single points in our DFT code, with a search for lower electronic states and Berry phases (96 atoms): 728 s on 8 vCPUs (AMD EPYC 9755).", "r²SCAN single points in our DFT code, with a search for lower electronic states and Berry phases (96 atoms): 710 s on 8 vCPUs (AMD EPYC 9755).", "PBEsol single points in our DFT code, with a search for lower electronic states and Berry phases (96 atoms): 210 s on 8 vCPUs (AMD EPYC 9755).", "LDA single points in our DFT code, with a search for lower electronic states and Berry phases (96 atoms): 198 s on 8 vCPUs (AMD EPYC 9755)."]}